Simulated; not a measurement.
{"formula": "NbAs", "space_group": "P-6m2", "property": "surface energy and work function", "of": {"face": "(0 0 0 1)", "termination": "half a plane of As, with Nb at 1.73 Å beneath it as cut"}, "method": {"name": "r²SCAN on a slab", "program": "dft", "known_error": "In our r²SCAN tests, work functions were 0.2 eV too low on average and up to 0.7 (37 faces of 16 crystals), and five elements' mean surface energies within 21% of measurement; compounds' are untested."}, "notes": ["The surface stress is rough: in our test on one face of a metal, it went from 0.8 to 1.9 N/m with the mesh and the thickness.", "The cut leaves half of one plane on each side, and a face that ends in a whole plane can have very different values.", "The cut breaks 29.5 Nb–As (2.63 Å) and 9.8 Nb–Nb (3.46 Å) bonds per nm², for the two new faces together.", "The slab is bare and stoichiometric. A learned potential (PET-OMat) chose its cut and starting positions, from which r²SCAN relaxed it. A reconstruction may have been missed, and no other thickness was tried."], "structure": {"cell": {"a": 3.427, "c": 3.461}, "sites": [["Nb", "1a", 0, 0, 0], ["As", "1d", "1/3", "2/3", 0.5]], "relaxed_in": "r²SCAN", "starting_structure": "a calculated one from the Alexandria database", "slab": {"atoms": 16, "thickness_A": 13.8, "surface_cell": {"a": 3.43, "b": 5.94, "gamma": 90.0}}}, "values": {"surface_energy_J_per_m2": 2.48, "work_function_eV": 5.35, "tensile_surface_stress_averaged_over_directions_N_per_m": 3.0, "outer_atoms_move_out_from_slab_middle_A": {"As": -0.11}}, "ground_state": {"method": "r²SCAN", "program": "dft", "energy_above_hull_meV_per_atom": 6, "magnetic_order": "none"}, "notes_on_the_results": {"notes": ["The remaining notes are on the crystal's structure and ground state.", "The crystal lies 6 meV per atom above another structure of this formula, a measured one (COD 1537320) in space group I4_1md."]}, "run_times": {"this_property": ["The learned potential PET-OMat, first guess at the structure, which DFT may not use (2 atoms): 7 s on 4 vCPUs (Intel Xeon).", "The learned potential PET-OMat, screening and relaxations of candidate slabs, 3 runs (at most 112 atoms): from 13 s (1 face) to 47 s (12 faces) on 16 vCPUs, summing to 81 s.", "r²SCAN relaxation in a fixed cell, 3 runs (cell with vacuum): from 16 s (10 atoms, 121 k-points, 6 steps) to 37 s (16 atoms, 77 k-points, 6 steps) on 16 vCPUs (AMD EPYC), summing to 85 s.", "r²SCAN single point, 2 runs (cell with vacuum): 35 s (14 atoms, 256 k-points) and 35 s (16 atoms, 160 k-points) on 16 vCPUs (AMD EPYC).", "r²SCAN single point, 4 runs: from 40 s (2 atoms, 5,632 k-points) to 83 s (2 atoms, 7,424 k-points) on 4 vCPUs (AMD EPYC), summing to 3.6 min.", "Together these used 78 vCPU-minutes.", "These runs were for 3 cuts of its faces together."]}}